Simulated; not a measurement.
{"series": "Core levels of the products of the adsorption of butyl compounds, BuX, on Mo(110), with half a layer of O in threefold hollows (2×1)", "what_changes": "the head group X", "about": "These values are gathered from the members' own records, and the series may have further members that aren't given here. A pair of members is compared in the methods that have both. The methods disagree on it if two put it in opposite orders, each by more than any stated margin, and it's otherwise too close to tell if one is within that margin. Signs are counted likewise. A percentage is null where the mean size is within the margin. Agreement between methods doesn't show that they're right.", "quantities": [{"quantity": "shift of the named atom's line from the free molecule's, in eV", "methods_and_checks": ["Plane-wave PAW DFT in VASP 6.6.1, as the difference of total energies with and without a core hole, corrected on a surface for the hole's periodic images. Each functional takes the same structure, which r²SCAN+rVV10 in our DFT code relaxed, mostly from a learned potential's proposal. Each element's binding energies are tied to one measured line, so the functionals' agreement on their size shows little, and it's their changes between members that test them. The runs have a frozen core, and on our test molecules r²SCAN's 2p shifts of Al, Si, P and S were on average 6 to 7% larger than all-electron PySCF's, by up to 0.6 eV, and some metals' were off by as large a share or more. A small shift whose initial- and final-state parts nearly cancel can be off by a larger one. A member with unlike atoms of an element gives the sort that its note names. Unless the quantity names an element, that atom can be of another element from one member to the next, as the one that binds comes first. Outside metals each face has its own zero, its vacuum level, so a change of binding energy between faces includes that of their potentials, and spectra wouldn't show it as it stands. Members can differ in their site and coverage, and their own records have the known errors."], "members": [{"member": "BuSH", "note": "2p3/2 of S in C4H9S, bonded to C, and to 3 Mo of the surface; counted from free BuSH's S bonded to H and C; its sort is unchecked against measurements", "r²SCAN": -1.69, "RPBE": -1.77, "PBEsol": -1.5}, {"member": "BuPO3H2", "note": "2p3/2 of P in C4H10O3P, bonded to 3 O and C; counted from free BuPO3H2's P bonded to 3 O and C; its sort is unchecked against measurements", "r²SCAN": -0.59, "RPBE": -0.68, "PBEsol": -0.56}], "agreement": {"margin": 0.1, "all methods": {"on_each_member's_sign": {"agree": 2, "disagree": 0}, "on_each_pair's_order": {"agree": 1, "disagree": 0}}, "RPBE against r²SCAN": {"on_each_member's_sign": {"agree": 2, "disagree": 0}, "on_each_pair's_order": {"agree": 1, "disagree": 0}, "mean_difference": -0.085, "mean_absolute_difference_as_percent_of_the_mean_size": 7.5, "mean_absolute_difference_in_changes_between_members_as_percent_of_their_mean_size": 0.9}, "PBEsol against r²SCAN": {"on_each_member's_sign": {"agree": 2, "disagree": 0}, "on_each_pair's_order": {"agree": 1, "disagree": 0}, "mean_difference": 0.11, "mean_absolute_difference_as_percent_of_the_mean_size": 9.6, "mean_absolute_difference_in_changes_between_members_as_percent_of_their_mean_size": 14.5}}}, {"quantity": "C 1s binding energy from the Fermi level, in eV", "methods_and_checks": ["Plane-wave PAW DFT in VASP 6.6.1, as the difference of total energies with and without a core hole, corrected on a surface for the hole's periodic images. Each functional takes the same structure, which r²SCAN+rVV10 in our DFT code relaxed, mostly from a learned potential's proposal. Each element's binding energies are tied to one measured line, so the functionals' agreement on their size shows little, and it's their changes between members that test them. The runs have a frozen core, and on our test molecules r²SCAN's 2p shifts of Al, Si, P and S were on average 6 to 7% larger than all-electron PySCF's, by up to 0.6 eV, and some metals' were off by as large a share or more. A small shift whose initial- and final-state parts nearly cancel can be off by a larger one. A member with unlike atoms of an element gives the sort that its note names. Unless the quantity names an element, that atom can be of another element from one member to the next, as the one that binds comes first. Outside metals each face has its own zero, its vacuum level, so a change of binding energy between faces includes that of their potentials, and spectra wouldn't show it as it stands. Members can differ in their site and coverage, and their own records have the known errors."], "members": [{"member": "BuSH", "note": "1s of C in C4H9S, bonded to 2 H, C and S; its sort is unchecked against measurements", "r²SCAN": 284.63, "RPBE": 284.63, "PBEsol": 284.67}, {"member": "BuPO3H2", "note": "1s of C in C4H10O3P, bonded to 2 H, C and P; its sort is unchecked against measurements", "r²SCAN": 285.26, "RPBE": 285.35, "PBEsol": 285.31}], "agreement": {"margin": 0.1, "all methods": {"on_each_member's_sign": {"agree": 2, "disagree": 0}, "on_each_pair's_order": {"agree": 1, "disagree": 0}}, "RPBE against r²SCAN": {"on_each_member's_sign": {"agree": 2, "disagree": 0}, "on_each_pair's_order": {"agree": 1, "disagree": 0}, "mean_difference": 0.045, "mean_absolute_difference_as_percent_of_the_mean_size": 0.0, "mean_absolute_difference_in_changes_between_members_as_percent_of_their_mean_size": 14.3}, "PBEsol against r²SCAN": {"on_each_member's_sign": {"agree": 2, "disagree": 0}, "on_each_pair's_order": {"agree": 1, "disagree": 0}, "mean_difference": 0.045, "mean_absolute_difference_as_percent_of_the_mean_size": 0.0, "mean_absolute_difference_in_changes_between_members_as_percent_of_their_mean_size": 1.6}}}, {"quantity": "shift from the substrate's own line, of a surface atom that the species has changed, in eV", "methods_and_checks": ["Plane-wave PAW DFT in VASP 6.6.1, as the difference of total energies with and without a core hole, corrected on a surface for the hole's periodic images. Each functional takes the same structure, which r²SCAN+rVV10 in our DFT code relaxed, mostly from a learned potential's proposal. Each element's binding energies are tied to one measured line, so the functionals' agreement on their size shows little, and it's their changes between members that test them. The runs have a frozen core, and on our test molecules r²SCAN's 2p shifts of Al, Si, P and S were on average 6 to 7% larger than all-electron PySCF's, by up to 0.6 eV, and some metals' were off by as large a share or more. A small shift whose initial- and final-state parts nearly cancel can be off by a larger one. A member with unlike atoms of an element gives the sort that its note names. Unless the quantity names an element, that atom can be of another element from one member to the next, as the one that binds comes first. Outside metals each face has its own zero, its vacuum level, so a change of binding energy between faces includes that of their potentials, and spectra wouldn't show it as it stands. Members can differ in their site and coverage, and their own records have the known errors."], "members": [{"member": "BuSH", "note": "3d5/2 of surface Mo bonded to O and 10 Mo, and to S of the species; its sort is unchecked against measurements", "r²SCAN": 0.22, "RPBE": 0.18, "PBEsol": 0.17}, {"member": "BuPO3H2", "note": "3d5/2 of surface Mo bonded to 10 Mo, and to O of the species; its sort is unchecked against measurements", "r²SCAN": -0.13, "RPBE": -0.15, "PBEsol": -0.14}], "agreement": {"margin": 0.1, "all methods": {"on_each_member's_sign": {"agree": 2, "disagree": 0}, "on_each_pair's_order": {"agree": 1, "disagree": 0}}, "RPBE against r²SCAN": {"on_each_member's_sign": {"agree": 2, "disagree": 0}, "on_each_pair's_order": {"agree": 1, "disagree": 0}, "mean_difference": -0.03, "mean_absolute_difference_as_percent_of_the_mean_size": 17.1, "mean_absolute_difference_in_changes_between_members_as_percent_of_their_mean_size": 5.7}, "PBEsol against r²SCAN": {"on_each_member's_sign": {"agree": 2, "disagree": 0}, "on_each_pair's_order": {"agree": 1, "disagree": 0}, "mean_difference": -0.03, "mean_absolute_difference_as_percent_of_the_mean_size": 17.1, "mean_absolute_difference_in_changes_between_members_as_percent_of_their_mean_size": 11.4}}}]}